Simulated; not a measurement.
{"formula": "Ta2MnFe5B2", "space_group": "P4/mbm", "property": "altermagnetism and spin splitting", "method": {"name": "r²SCAN", "program": "The DFT code and BoltzTraP2 26.3.1", "known_error": "Its classing of a given order agreed with a second analysis for all 137 antiferromagnets in our tests, and r²SCAN overstated the largest splitting by 40% in the one metal that we set against photoemission (Yang et al., arXiv:2405.12575)."}, "notes": ["The remaining notes are on the crystal's structure and ground state.", "r²SCAN puts the magnetic metals Cr, Fe and Co too low in energy beside many of their compounds, so one that has been made can seem unstable, most of all where that element is among its competing phases.", "r²SCAN can give a metal moments that are too large, or that the real one lacks, and can choose the wrong order."], "caution": "Some of these results are doubtful; see the notes after them.", "structure": {"cell": {"a": 8.501, "c": 3.023}, "sites": [["Ta", "4g", 0.1765, 0.6765, 0], ["Mn", "2a", 0, 0, 0], ["Fe", "2c", 0, 0.5, 0.5], ["Fe", "8j", 0.0669, 0.2179, 0.5], ["B", "4g", 0.3793, 0.8793, 0]], "relaxed_in": "r²SCAN", "starting_structure": "a calculated one from the Alexandria database"}, "values": {"is_altermagnet": true, "largest_spin_moment_within_a_sphere_μB": 2.73, "wave_type": "d", "mean_splitting_in_the_top_1_eV_of_filled_states_eV": 0.021, "mean_splitting_in_the_bottom_1_eV_of_empty_states_eV": 0.027, "largest_splitting_in_those_filled_states_eV": 0.238, "largest_spin_polarisation_of_a_current_percent": null, "is_clearly_below_other_sorts_of_order": false}, "ground_state": {"method": "r²SCAN", "program": "dft", "energy_above_hull_meV_per_atom": 149, "magnetic_order": "antiferromagnetic"}, "notes_on_the_results": {"notes": ["Those differ slightly, which adds to the error of any difference between the runs, and can by itself fail a check.", "In the calculated order, spins are opposed in half of the Fe1–Fe2 pairs at 2.46 Å and in all of the Fe2–Fe2 pairs at 2.59 Å. An element's sites are numbered as they come in the structure. The real crystal's pattern can be another.", "It is an altermagnet, of d-wave type. No translation or inversion takes one spin's atoms to the other's, but a twofold screw rotation does. So the two spins' bands are split, with a sign that changes across two surfaces through Γ. Of the orders that were searched, the best that isn't an altermagnet lies within 4 meV per Mn or Fe atom of it, which is too close to rank. An order that alternates from cell to cell is no altermagnet. For each of the 7 distinct ways to double the cell, the one that is most like this order was also run, with no atom moved from this order's own relaxed structure. The one that alternates across the (100) planes couldn't be compared, since a run failed or didn't keep the moments. So the altermagnet isn't ranked against other sorts of order.", "The splittings leave out spin–orbit coupling, and are between each band and the same band of the other spin at its k-point. A mean splitting is over a mesh of 1,009 k-points that is skewed to keep off the planes where symmetry allows no splitting. The largest splitting found in the top 1 eV of the filled states is 0.24 eV, between −0.12 and +0.11 eV from the Fermi level, at a point near k = (0.33, 0.17, 0.31). Bands are paired in order of energy, which understates a splitting where they cross. By BoltzTraP2, at 300 K and with one relaxation time for both spins, a current is polarised by 1% at most, which is less than the k-mesh resolves. Here k is in the reciprocal axes of the conventional cell."]}, "run_times": {"this_property": ["r²SCAN single point with band energies, 2 runs (20 atoms, 400 k-points, bands at 252 k-points, spin-polarised): 99 s to 2.7 min each on 16 vCPUs.", "BoltzTraP2, band interpolation and Boltzmann transport for one spin (20 atoms, 14 bands, 266 irreducible k-points): 4 s on 16 vCPUs (AMD EPYC).", "r²SCAN single point, 6 runs (spin-polarised): from 36 s (20 atoms, 192 k-points) to 2.3 min (40 atoms, 96 k-points) on 16 vCPUs, summing to 8.2 min.", "r²SCAN single point, with its SCF unconverged, 2 runs (40 atoms, 96 k-points, spin-polarised): 13 to 14 min each on 16 vCPUs.", "r²SCAN single point, 2 runs (40 atoms, 96 k-points, spin-polarised): 19 to 22 min each on 32 vCPUs (AMD EPYC).", "Together these used 32 vCPU-hours."]}}